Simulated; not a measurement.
{"formula": "Ca5Ga2As6", "space_group": "Pbam", "property": "band gap", "method": {"name": "HSE06, without phonons or spin–orbit coupling, but for the values that name the coupling", "program": "dft"}, "notes": ["HSE06's band edges were sought on its k-mesh, at points where the ground state's bands lie at or near their edges, and where its own levels pointed to a narrower gap. So a place that symmetry doesn't fix is usually taken from those bands, and is only rough.", "Coordinates of k are in the reciprocal axes of the conventional cell."], "values": {"band_gap_eV": 0.7, "gap_type": "direct", "valence_top_at": "near k = (0, 0.41, 0)", "conduction_bottom_at": "near k = (0, 0.41, 0)", "least_direct_gap_eV": 0.7, "band_gap_with_spin_orbit_eV": 0.69}, "structure": {"cell": {"a": 11.38, "b": 13.171, "c": 4.144}, "sites": [["Ca", "2a", 0, 0, 0], ["Ca", "4g", 0.0888, 0.2518, 0], ["Ca", "4g", 0.175, 0.5145, 0], ["Ga", "4h", 0.1723, 0.7121, 0.5], ["As", "4g", 0.1613, 0.8185, 0], ["As", "4h", 0.019, 0.407, 0.5], ["As", "4h", 0.1561, 0.0976, 0.5]], "relaxed_in": "r²SCAN", "starting_structure": "a measured one from the Crystallography Open Database"}, "ground_state": {"method": "r²SCAN", "program": "dft", "energy_above_hull_meV_per_atom": 0, "band_gap_eV": 0.38, "magnetic_order": "none"}, "notes_on_the_results": {"notes": ["The gap with spin–orbit coupling is HSE06's, less the 0.01 eV that the coupling takes from the gap in r²SCAN on this structure."], "on_the_method": {"known_error": "In our tests on 27 semiconductors to which it gave under 1 eV, HSE06 missed the measured gap by 0.2 eV on average."}}, "run_times": {"this_property": ["HSE06 single point with band energies (26 atoms, 24 k-points, bands at 3 k-points): 45 s on 32 vCPUs (AMD EPYC).", "r²SCAN+SOC single point with band energies (26 atoms, 24 k-points, with a search for the band edges over many further k-points): 40 s on 16 vCPUs (AMD EPYC).", "Together these used 35 vCPU-minutes.", "Of these, the runs added for a study of the band edges with spin–orbit coupling (methods run: r²SCAN+SOC) used 11 vCPU-minutes.", "A calculation may also rest on runs that weren't added for it."]}}